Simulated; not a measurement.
{"material": "amorphous Hf₆₀Ta₄₀ oxide", "family": "amorphous high-κ oxides", "design": {"base": "Hf", "second": "Ta", "second_percent": 40, "third": null, "third_percent": 0, "fourth": null, "fourth_percent": 0, "nitrogen": 0}, "nominal_atomic_percent": {"Hf": 18.75, "O": 68.75, "Ta": 12.5}, "method": "One cell of this glass, which learned potentials quenched from the melt and DFT then relaxed. One cell's values scatter about the glass's. Springs kept the hot anions from pairing. So fast a quench leaves more disorder than a real glass has, and the composition may really crystallise or unmix. VASP then calculated the cells in r²SCAN+rVV10 at one k-point, without spin. A cell counts as relaxed if no force is over 0.15 eV/Å. A learned potential proposes how the ions follow a strain or a field, and directions in which it slides are pinned. That can leave one cell's modulus a fifth too high. The moduli are Voigt's averages, an upper bound. Neighbours are counted within 1.32 times the cation's usual distance to its three nearest anions, and their means are over the cations. The mean bond length averages each kind of bond's median. The formation energy is from the elements' crystals and molecules, whose runs had their own cutoff and k-meshes, with no correction. The electrons' responses are plain r²SCAN's. The spectrum is of independent electrons on a finer mesh, with the empty bands raised by HSE06's shift. Tauc's line is fitted where α is 30,000 to 200,000 per cm, and no gap is given where it ends well below the cells' lowest transitions. The index is at 633 nm, from ε∞ in a finite field, with that spectrum's dispersion.", "check_against_measurements": {"summary": "Against measurements on dense films and bulk glasses of oxides and oxynitrides, this method's mean error, and its root-mean-square error in a change, were: density 1% low and 5% (45 cases); Young's modulus 18% low and 21% (29 cases); index 1% high and 3% (34 cases); dielectric constant κ 3% low and 37% (76 cases); Tauc gap 13% low and 23% (31 cases, and 1 with no value). Over amorphous materials of all sorts, they were 1% high and 2% for 50 bond lengths, and 1% high and 13% for 53 coordination numbers. No formation energy or thermal conductivity was compared.", "properties": {"density": {"bar": "met", "least_change_taken_as_resolved": "12%"}, "Young's modulus": {"bar": "missed, with an error in a change of 21% (23% among films), against a bar of 11% and 64% for predicting no change", "least_change_taken_as_resolved": "26%"}, "refractive index": {"bar": "missed, with an error in a change of 4.1% among films, against a bar of 3.5% and 19% for predicting no change", "least_change_taken_as_resolved": "7%"}, "dielectric constant κ": {"bar": "missed, with an error in a change of 37% (45% among films), against a bar of 15% and 90% for predicting no change", "least_change_taken_as_resolved": "57%"}, "Tauc gap": {"bar": "missed, with an error in a change of 23%, against a bar of 9% and 39% for predicting no change", "least_change_taken_as_resolved": "26%"}, "mean bond length": {"bar": "missed, with an error in a change of 2.7% among films, against a bar of 2% and 22% for predicting no change", "least_change_taken_as_resolved": "4%"}, "mean coordination number": {"bar": "missed, with an error in a change of 13% (15% among films), against a bar of 10% and 69% for predicting no change", "least_change_taken_as_resolved": "17%"}}}, "atoms_in_the_cell": {"Hf": 18, "O": 66, "Ta": 12}, "density_g_per_cm3": 8.421, "youngs_modulus_gpa": 111.058, "mean_coordination": 6.067, "mean_bond_length_angstrom": 2.045, "formation_energy_ev_per_atom": -3.418, "bulk_modulus_gpa": 89.762, "shear_modulus_gpa": 42.919, "failures": [], "structure_from_the_learned_potential": {"cubic_cell_side_angstrom": 10.896, "positions_angstrom": {"Hf": [[6.52, 2.672, 0.089], [9.401, 5.865, 1.455], [1.108, 7.658, 1.129], [5.121, 5.64, 10.3], [10.445, 1.412, 6.992], [4.366, 8.428, 1.496], [7.457, 9.516, 1.879], [8.343, 0.145, 4.866], [5.338, 9.594, 4.632], [5.209, 8.202, 8.173], [1.787, 7.531, 6.819], [10.44, 8.321, 4.273], [2.91, 0.142, 7.313], [3.233, 3.28, 10.553], [0.922, 9.505, 9.273], [6.742, 0.411, 7.838], [0.63, 2.661, 2.208], [10.608, 10.647, 1.887]], "O": [[1.322, 0.739, 2.867], [6.24, 6.654, 8.894], [9.066, 4.227, 4.458], [10.09, 5.047, 9.201], [8.365, 4.708, 7.203], [6.219, 2.259, 7.243], [2.692, 6.848, 5.132], [0.375, 9.45, 0.401], [5.734, 5.031, 6.44], [6.998, 4.424, 9.886], [1.559, 3.605, 9.479], [8.626, 0.266, 7.06], [1.327, 5.869, 7.759], [7.999, 7.538, 2.062], [9.757, 10.108, 9.164], [8.758, 10.597, 0.809], [5.068, 5.815, 3.843], [9.042, 9.045, 5.709], [0.553, 3.151, 6.608], [4.508, 8.467, 10.044], [0.044, 8.444, 7.701], [7.635, 4.906, 2.272], [5.402, 7.965, 5.851], [4.648, 1.569, 10.558], [10.44, 6.644, 5.458], [10.52, 7.117, 2.583], [7.596, 6.52, 4.584], [5.773, 8.277, 3.034], [2.581, 0.091, 9.464], [1.361, 7.586, 9.938], [9.657, 1.568, 2.709], [9.282, 9.735, 3.247], [3.471, 4.289, 5.806], [6.841, 10.505, 3.463], [2.264, 3.039, 1.275], [8.62, 6.527, 10.646], [0.918, 0.2, 7.649], [7.236, 1.054, 9.735], [8.637, 7.165, 7.79], [9.713, 2.045, 8.752], [2.588, 9.044, 7.857], [3.714, 9.762, 3.223], [7.776, 2.045, 4.505], [4.562, 4.004, 8.875], [3.838, 6.814, 7.458], [1.427, 3.402, 3.921], [8.58, 2.672, 0.301], [2.073, 1.072, 5.315], [10.027, 4.006, 2.08], [5.817, 9.944, 0.768], [3.151, 9.932, 0.775], [0.958, 9.199, 2.896], [3.424, 2.153, 7.108], [5.0, 3.977, 0.549], [0.004, 1.283, 0.471], [1.163, 9.094, 5.303], [3.085, 5.421, 10.354], [4.843, 10.505, 8.317], [7.12, 9.234, 8.152], [6.801, 2.37, 2.032], [6.43, 10.698, 5.882], [3.629, 10.167, 5.608], [10.222, 0.74, 5.165], [2.85, 7.28, 1.829], [5.553, 6.663, 1.11], [0.367, 5.828, 0.532]], "Ta": [[1.083, 5.419, 9.547], [2.131, 10.334, 4.111], [4.886, 3.516, 7.158], [9.049, 9.01, 7.648], [9.25, 1.195, 10.316], [4.255, 10.575, 10.356], [6.572, 6.39, 2.852], [4.4, 6.251, 5.614], [8.298, 5.627, 9.004], [8.352, 2.933, 2.969], [8.854, 5.586, 5.627], [2.046, 2.979, 5.584]]}}, "structure_relaxed_by_dft": {"cubic_cell_side_angstrom": 10.829, "positions_angstrom": {"Hf": [[6.455, 2.653, 0.15], [9.345, 5.857, 1.399], [1.135, 7.614, 1.109], [5.072, 5.609, 10.237], [10.363, 1.429, 6.94], [4.337, 8.334, 1.502], [7.412, 9.464, 1.864], [8.287, 0.14, 4.82], [5.303, 9.554, 4.595], [5.175, 8.147, 8.092], [1.742, 7.475, 6.768], [10.383, 8.255, 4.232], [2.873, 0.156, 7.27], [3.213, 3.21, 10.462], [0.901, 9.466, 9.234], [6.708, 0.405, 7.812], [0.642, 2.671, 2.195], [10.543, 10.591, 1.881]], "O": [[1.324, 0.752, 2.85], [6.214, 6.59, 8.804], [9.0, 4.258, 4.452], [10.012, 4.998, 9.152], [8.322, 4.583, 7.182], [6.234, 2.236, 7.18], [2.66, 6.835, 5.07], [0.33, 9.387, 0.393], [5.738, 5.025, 6.398], [6.958, 4.401, 9.874], [1.529, 3.52, 9.408], [8.583, 0.224, 7.016], [1.315, 5.793, 7.68], [7.974, 7.495, 2.016], [9.671, 10.052, 9.115], [8.692, 10.561, 0.8], [5.048, 5.767, 3.815], [8.986, 8.982, 5.648], [0.518, 3.174, 6.571], [4.501, 8.372, 9.979], [0.03, 8.382, 7.669], [7.593, 4.871, 2.235], [5.368, 7.928, 5.822], [4.606, 1.529, 10.539], [10.452, 6.608, 5.439], [10.466, 7.077, 2.545], [7.601, 6.528, 4.557], [5.772, 8.239, 3.022], [2.544, 0.134, 9.415], [1.367, 7.537, 9.862], [9.614, 1.561, 2.707], [9.202, 9.662, 3.205], [3.469, 4.298, 5.786], [6.781, 10.487, 3.424], [2.285, 3.021, 1.278], [8.594, 6.56, 10.51], [0.888, 0.214, 7.62], [7.173, 1.055, 9.703], [8.575, 7.054, 7.577], [9.585, 2.056, 8.675], [2.57, 8.995, 7.806], [3.699, 9.708, 3.176], [7.772, 2.058, 4.529], [4.577, 3.96, 8.834], [3.795, 6.758, 7.413], [1.421, 3.4, 3.909], [8.518, 2.673, 0.362], [2.045, 1.078, 5.311], [9.974, 4.007, 2.085], [5.736, 9.897, 0.774], [3.044, 9.737, 0.718], [0.961, 9.147, 2.871], [3.411, 2.159, 7.075], [4.943, 3.954, 0.56], [0.016, 1.296, 0.461], [1.146, 9.063, 5.282], [3.044, 5.367, 10.256], [4.808, 10.43, 8.278], [7.08, 9.15, 8.128], [6.726, 2.354, 2.089], [6.396, 10.62, 5.862], [3.608, 10.117, 5.57], [10.182, 0.7, 5.124], [2.848, 7.169, 1.861], [5.54, 6.619, 1.106], [0.382, 5.786, 0.518]], "Ta": [[1.067, 5.348, 9.475], [2.123, 10.285, 4.088], [4.901, 3.496, 7.105], [8.987, 8.954, 7.58], [9.186, 1.208, 10.263], [4.209, 10.46, 10.295], [6.565, 6.358, 2.856], [4.357, 6.21, 5.568], [8.205, 5.583, 8.917], [8.319, 2.946, 2.963], [8.823, 5.598, 5.673], [2.031, 2.99, 5.576]]}}, "run_times": ["melt and quench on the learned potential PET-MAD-S 1.6, 5 runs (96 to 99 atoms): 3,881 to 7,581 s each on 4 vCPUs (AMD EPYC, Intel Xeon).", "r²SCAN+rVV10 relaxation in VASP, 6 runs (96 to 99 atoms): 281 to 752 s each on 16 vCPUs (AMD EPYC, Intel Xeon).", "r²SCAN response to a field in VASP, 4 runs (96 to 99 atoms): 1,259 to 1,933 s each on 16 vCPUs (AMD EPYC, Intel Xeon).", "r²SCAN+rVV10 force constants in VASP, 4 runs (96 to 99 atoms): 476 to 726 s each on 16 vCPUs (AMD EPYC, Intel Xeon).", "r²SCAN+rVV10 elastic constants in VASP, 6 runs (96 to 99 atoms): 714 to 1,382 s each on 16 vCPUs (AMD EPYC, Intel Xeon).", "HSE06 levels in VASP, 4 runs (96 to 99 atoms): 204 to 373 s each on 16 vCPUs (AMD EPYC).", "r²SCAN optical spectrum in VASP, 4 runs (96 to 99 atoms): 518 to 882 s each on 16 vCPUs (AMD EPYC, Intel Xeon).", "melt and quench on the learned potential PET-MAD-S 1.6 (with VASP's single points, to correct its pressure) (96 atoms): 6,171 s on 4 vCPUs (AMD EPYC)."]}